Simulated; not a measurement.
{"formula": "Er6CoTe2", "space_group": "Amm2", "property": "surface energy and work function", "of": {"face": "(0 1 1)", "terminations": ["Er, with Te at 0.40 Å beneath it as cut", "Er, with Te at 0.45 Å beneath it as cut"]}, "method": {"name": "r²SCAN+rVV10 on a slab", "program": "our DFT code", "known_error": "In our r²SCAN tests on four faces of Fe and Ni, work functions were 0.25 to 1.0 eV too low, and Fe's mean surface energy matched measurement; other magnets' are untested."}, "notes": ["The slab was started in the crystal's magnetic order, and no other was tried at the face.", "The surface stress is rough: in our test on one face of a metal, it went from 0.8 to 1.9 N/m with the mesh and the thickness.", "The moments are sizes, for each element's outermost atoms, however deep those lie. Each is within a sphere whose radius is about 0.4 of its atom's shortest bond, so a change in that bond at the face changes the value by that alone.", "The cut breaks 18.8 Er–Te (3.16 to 3.22 Å) and 12.5 Er–Er (3.57 to 3.64 Å) bonds per nm², for the two new faces together.", "The slab's two sides differ, so its energy and stress are their means, and any pair of numbers is in the order of the terminations.", "The slab is bare and stoichiometric. A learned potential (PET-OMat) chose its cut and starting positions, from which r²SCAN+rVV10 relaxed it. A reconstruction may have been missed, and no other thickness was tried.", "The values leave out spin–orbit coupling.", "The remaining notes are on the crystal's structure and ground state.", "Er is calculated as trivalent, with its 4f electrons held in the core, so their moment and levels are left out. Its PAW file is pslibrary's, regenerated with an added f projector that was set by agreement with VASP.", "r²SCAN+rVV10 can give a metal moments that are too large, or that the real one lacks, and can choose the wrong order."], "caution": "The crystal's structure or ground state is in some doubt; see the notes after the results.", "values": {"mean_surface_energy_J_per_m2": 0.86, "work_function_eV": [3.11, 3.11], "mean_tensile_surface_stress_averaged_over_directions_N_per_m": -0.1, "outer_atoms_move_out_from_slab_middle_A": [{"Er": -0.17}, {"Er": -0.26}], "moment_within_spheres_of_topmost_atoms_μB": [{"Co": 0.29}, {"Co": 0.25}], "their_moment_within_spheres_in_the_crystal_μB": [{"Co": 0.8}, {"Co": 0.8}]}, "structure": {"cell": {"a": 3.888, "b": 14.305, "c": 8.11}, "sites": [["Er", "2a", 0, 0, 0], ["Er", "2b", 0.5, 0, 0.379], ["Er", "4d", 0, 0.1999, 0.4098], ["Er", "4e", 0.5, 0.1197, 0.7234], ["Co", "2a", 0, 0, 0.6365], ["Te", "4e", 0.5, 0.1653, 0.1089]], "relaxed_in": "r²SCAN+rVV10", "starting_structure": "a calculated one from the Materials Project", "slab": {"atoms": 36, "thickness_A": 14.1, "surface_cell": {"a": 3.89, "b": 16.44, "gamma": 90.0}}}, "ground_state": {"method": "r²SCAN+rVV10", "program": "our DFT code", "energy_above_hull_meV_per_atom": 10, "magnetic_order_without_4f_moments": "antiferromagnetic", "kind_of_order_is_decided_in_this_method": false}, "notes_on_the_results": {"notes": ["The remaining notes are on the crystal's structure and ground state.", "The crystal's relaxation began in space group P-62m with 9 atoms in the primitive cell, and didn't keep that symmetry.", "The magnetic order is undecided, since the lowest states are too close to rank with confidence.", "A further run with spin–orbit coupling ended with markedly other moments than the ground state's, which may or may not be the coupling's doing.", "Its lanthanide's own metal may have a lower magnetic order or stacking than we have counted, which could raise the energy above the hull slightly."]}, "run_times": {"this_property": ["The learned potential PET-OMat, first guess at the structure, which DFT may not use (18 atoms): 9 s on 4 vCPUs (AMD EPYC).", "The learned potential PET-OMat, screening and relaxations of candidate slabs, 3 runs (at most 96 atoms): from 36 s (1 face) to 4.4 min (12 faces) on 16 vCPUs, summing to 6.2 min.", "Our DFT code, r²SCAN+rVV10 relaxation in a fixed cell, 5 runs (spin-polarised, cell with vacuum): from 7.1 min (18 atoms, 50 k-points, 9 steps) to 26 min (36 atoms, 30 k-points, 11 steps) on 16 vCPUs (AMD EPYC), summing to 78 min.", "Our DFT code, r²SCAN+rVV10 single point, 6 runs (spin-polarised): from 3.0 min (18 atoms, 490 k-points) to 13 min (54 atoms, 28 k-points, cell with vacuum) on 16 vCPUs (AMD EPYC), summing to 41 min.", "Together these used 33 vCPU-hours.", "These runs were for 3 cuts of its faces together."]}}